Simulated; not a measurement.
{"formula": "K2Zn2SbAs", "space_group": "P-6m2", "property": "Mössbauer parameters", "of": {"nucleus": "121Sb"}, "method": {"name": "r²SCAN+rVV10", "program": "dft", "known_error": "In our tests its isomer shifts missed 16 measured ones by 0.5 mm/s on average, and its quadrupole couplings missed 83 measured ones of various elements, three of them Sb's, by 10% in the median."}, "notes": ["The parameters are for atoms at rest. Velocities are for the γ ray of 37.13 keV. The coupling is eQVzz, for the ground level's tabulated quadrupole moment Q of −543 mb (Stone, IAEA, INDC(NDS)-0833, 2021).", "The isomer shift is against InSb, from the density at the nucleus by a straight line that is fitted to the measured shifts of 16 sites. In our tests that line put InSb itself at +0.47 mm/s, and not at zero. How well it ranks similar crystals hasn't been tested.", "Spin–orbit coupling is left out, which can move the gradients at and beside Sb. In our tests it moved some heavy elements' by next to nothing, and Bi's in Bi₂Se₃ by over half."], "caution": "The crystal's structure or ground state is in some doubt; see the notes after the results.", "structure": {"cell": {"a": 4.369, "c": 10.223}, "sites": [["K", "2g", 0, 0, 0.2417], ["Zn", "1c", "1/3", "2/3", 0], ["Zn", "1f", "2/3", "1/3", 0.5], ["Sb", "1d", "1/3", "2/3", 0.5], ["As", "1e", "2/3", "1/3", 0]], "relaxed_in": "r²SCAN+rVV10", "starting_structure": "a calculated one from the Open Quantum Materials Database"}, "values": {"sites": {"Sb": {"isomer_shift_mm_per_s": 1.58, "quadrupole_coupling_mm_per_s": 1.79, "Vzz_1e21_V_per_m2": -4.07, "asymmetry": 0, "Vzz_axis": "along c"}}}, "ground_state": {"method": "r²SCAN+rVV10", "program": "dft", "energy_above_hull_meV_per_atom": 28, "magnetic_order": "none"}, "notes_on_the_results": {"notes": ["By Löwdin's projections, Sb's valence shell holds 1.75 s and 4.70 p electrons, of which the p orbital along the axis of Vzz holds 1.68 electrons, and the two across it 1.51 each on average. These counts move charge from anions to cations, so they compare only between sites with like neighbours, and to about 0.03 electron. In our tests an imbalance of under 0.2 electron followed the gradient poorly. In a few test crystals an s electron was worth about −19 mm/s of shift, and a p electron +1.", "The remaining notes are on the crystal's structure and ground state.", "In r²SCAN+rVV10, a gap as narrow as this crystal's is often half the real one, or less."]}, "run_times": {"this_property": ["r²SCAN+rVV10 single point with electric field gradients (6 atoms, 2,888 k-points): 15 s on 16 vCPUs (Intel Xeon).", "r²SCAN+rVV10 single point with electric field gradients (6 atoms, 1,575 k-points): 43 s on 4 vCPUs (Intel Xeon).", "r²SCAN+rVV10 single point (6 atoms, 605 k-points): 35 s on 4 vCPUs (Intel Xeon).", "Together these used 9.2 vCPU-minutes."]}}